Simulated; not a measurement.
{"formula": "TaCo3Ga2", "space_group": "P-3m1", "property": "relaxed structure and formation energy", "method": {"name": "r²SCAN", "program": "dft", "known_error": "On magnetic metals in our tests, it missed measured formation enthalpies by 0.08 eV per atom and volumes by 2% on average. Its competing phases and elements may have used one too. Put on one zero, their energies agreed within 0.13 meV per atom in nine of ten, but about one magnetic run in fifty ended in another state."}, "notes": ["A learned potential took the relaxation's first steps, and DFT finished it. No distortion of lower symmetry was looked for, except any that an order of spins or orbitals brings, so the crystal may be unstable against one.", "The values with spin–orbit coupling rest on a further run, with no atom moved and the spins started along c. All the others leave it out.", "The hull is built from a list of measured and predicted phases of these elements, in the same method. Most of those were relaxed by a learned potential and then loosely by DFT, which in a few left the potential's cell as it was.", "In our tests the cohesive energies of 22 transition metals missed by 0.4 eV per atom on average, and a compound carries its elements' errors in proportion.", "The states at the Fermi level are averaged over about 0.1 eV.", "A label such as Co1 counts that element's sites, in the structure's order.", "The formation energy is relative to bcc Ta, ferromagnetic fcc Co (lower in r²SCAN than its usual form) and α-Ga.", "Our list of phases has no other structure of this formula, so none was compared.", "r²SCAN puts the magnetic metals Cr, Fe and Co too low in energy beside many of their compounds, so one that has been made can seem unstable, most of all where that element is among its competing phases. In our tests, the formation energies of CoSb, Co₂P, Zr₂Co, HfCo₂, FeGe, FeSi and Cr₃Si lay about 0.1 to 0.2 eV per atom above measured ones, but those of Pt's alloys with Cr or Fe (CrPt₃, FePt, FePt₃ and Fe₃Pt) lay about as far below.", "r²SCAN can give a metal moments that are too large, or that the real one lacks, and can choose the wrong order."], "values": {"formation_energy_eV_per_atom": -0.275, "energy_above_hull_meV_per_atom": 34, "cohesive_energy_eV_per_atom": 4.91, "band_gap_eV": 0.0, "states_at_fermi_level_per_eV_per_atom": 0.22, "unenhanced_sommerfeld_coefficient_mJ_per_K2_per_mol_of_atoms": 0.51, "density_g_per_cm3": 11.0, "volume_Å3_per_atom": 12.51, "magnetic_order": "ferromagnetic", "kind_of_order_is_decided_in_this_method": true, "net_moment_μB_per_formula_unit": 2.05, "formation_energy_with_spin_orbit_eV_per_atom": -0.277, "band_gap_with_spin_orbit_eV": 0.0, "states_at_fermi_level_with_spin_orbit_per_eV_per_atom": 0.21, "dimensions_of_bonding": 3, "is_polar": false, "nearest_neighbours_Å": {"Co–Ga": 2.53, "Ta–Co": 2.53}, "neighbours": {"Ta": "8 Co (6 at 2.53 and 2 at 2.55 Å) and 6 Ga at 2.93 Å", "Co1": "6 Ga at 2.53 Å, 2 Ta at 2.55 Å and 6 Co at 2.93 Å", "Co2": "3 Ta at 2.53 Å, 5 Ga (3 at 2.53 and 2 at 2.55 Å) and 6 Co (3 at 2.92 and 3 at 2.93 Å)", "Ga": "8 Co (6 at 2.53 and 2 at 2.55 Å), 3 Ga at 2.92 Å and 3 Ta at 2.93 Å"}, "lowest_mixture_of_other_formulas": [{"formula": "Co2TaGa", "space_group": "Fm-3m", "share_of_atoms": 0.667, "formation_energy_eV_per_atom": -0.37, "structure_is_from": "the Materials Project"}, {"formula": "CoGa", "space_group": "Pm-3m", "share_of_atoms": 0.333, "formation_energy_eV_per_atom": -0.189, "structure_is_from": "the Materials Project"}], "energy_above_that_mixture_meV_per_atom": 34}, "structure": {"cell": {"a": 4.126, "c": 5.093}, "sites": [["Ta", "1a", 0, 0, 0], ["Co", "1b", 0, 0, 0.5], ["Co", "2d", "1/3", "2/3", 0.1654], ["Ga", "2d", "1/3", "2/3", 0.6655]], "relaxed_in": "r²SCAN", "before_relaxation": {"source": "a calculated one from the Alexandria database", "space_group": "P-3m1", "cell": {"a": 4.161, "c": 5.133}, "sites": [["Ta", "1a", 0, 0, 0], ["Co", "1b", 0, 0, 0.5], ["Co", "2d", "1/3", "2/3", 0.1664], ["Ga", "2d", "1/3", "2/3", 0.6673]]}}, "notes_on_the_results": {"notes": ["The relaxed crystal is itself among the listed phases, one from Alexandria.", "Its electrons could fill whole bands, but these overlap the next by at least 1.00 eV."]}, "run_times": {"relaxation_and_ground_state": ["The learned potential PET-OMat, first guess at the structure, which DFT may not use (6 atoms): 9 s on 4 vCPUs (Intel Xeon).", "r²SCAN single point, 6 runs (6 atoms): from 6 s (800 k-points, light settings) to 16 s (1,152 k-points, spin-polarised) on 4 vCPUs (AMD EPYC), summing to 66 s.", "r²SCAN single point, 6 runs (spin-polarised): from 9 s (12 atoms, 400 k-points, light settings) to 38 s (24 atoms, 288 k-points, light settings) on 16 vCPUs (AMD EPYC), summing to 2.1 min.", "r²SCAN relaxation, 3 runs (spin-polarised): from 11 s (6 atoms, 486 k-points, 6 steps) to 34 s (12 atoms, 270 k-points, 7 steps) on 16 vCPUs (AMD EPYC), summing to 57 s.", "r²SCAN single point, 2 runs (6 atoms, 800 k-points, spin-polarised, light settings): 36 to 71 s each on 4 vCPUs (AMD EPYC).", "r²SCAN single point, 4 runs (12 atoms, spin-polarised, light settings): from 27 s (400 k-points) to 48 s (432 k-points) on 16 vCPUs (AMD EPYC), summing to 2.4 min.", "r²SCAN relaxation (12 atoms, 240 k-points, spin-polarised, 7 steps): 2.1 min on 16 vCPUs (AMD EPYC).", "r²SCAN single point with band energies (6 atoms, 1,152 k-points, bands at 330 k-points, spin-polarised): 17 s on 16 vCPUs (AMD EPYC).", "r²SCAN single point with band energies, 2 runs (6 atoms, 1,152 k-points, spin-polarised): 16 s (bands at 24 k-points) and 23 s (bands at 66 k-points) on 4 vCPUs (AMD EPYC).", "r²SCAN single point with density of states (6 atoms, 288 k-points, 2,304-point k-mesh for the density of states, spin-polarised): 7 s on 16 vCPUs (AMD EPYC).", "r²SCAN+SOC single point with density of states (6 atoms, 288 k-points, 2,304-point k-mesh for the density of states): 48 s on 16 vCPUs (AMD EPYC).", "Together these used 2.6 vCPU-hours."]}}